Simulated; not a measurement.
{"formula": "ZnFeVO4", "space_group": "C2/m", "property": "lattice thermal conductivity", "of": {"temperature_K": 300}, "method": {"name": "harmonic phonons by finite displacements in r²SCAN+U", "program": "Our DFT code for the forces and phonopy 4.13 for the interpolation, with our own scripts for the force constants and sums", "known_error": "In our tests of r²SCAN, 11 of 136 crystals with a measured structure had an imaginary mode, and in 7 crystals whose lowest mode was at 20i to 73i cm⁻¹, VASP's lay within 9 cm⁻¹ of it."}, "notes": ["Wavevectors q are in the reciprocal axes of the conventional cell.", "The remaining notes are on the crystal's structure and ground state.", "In our tests on oxides, the gap in r²SCAN with a U missed measured ones by 0.5 eV on average, and was about as often too wide as too narrow.", "r²SCAN+U can choose the wrong magnetic order, or give one to a crystal that really has none.", "With a U, an order of the d orbitals can distort a crystal far more than it really does."], "caution": "Some of these results are doubtful; see the notes after them.", "values": {"conductivity_W_per_m_K": null}, "structure": {"cell": {"a": 10.316, "b": 5.957, "c": 5.931, "beta": 124.89}, "sites": [["Zn", "4i", 0.3743, 0, 0.6227], ["Fe", "4e", 0.25, 0.25, 0], ["V", "2a", 0, 0, 0], ["V", "2c", 0, 0, 0.5], ["O", "4i", 0.2354, 0, 0.7512], ["O", "4i", 0.2422, 0, 0.2208], ["O", "8j", 0.0087, 0.2289, 0.7627]], "relaxed_in": "r²SCAN+U (U = 2.5 eV on Fe and 1 eV on V)", "starting_structure": "a calculated one from the Alexandria database"}, "ground_state": {"method": "r²SCAN+U", "program": "our DFT code", "energy_above_hull_meV_per_atom": 0, "magnetic_order": "ferrimagnetic"}, "notes_on_the_results": {"notes": ["No conductivity was calculated, since the Boltzmann equation needs every phonon to be real.", "There are imaginary modes at 3 of the 6 wavevectors that were calculated. The lowest calculated mode is 679i cm⁻¹ at the zone-boundary point q = (1, 0, 0). It has 61% of its kinetic energy on O and 39% on Fe. O moves furthest. So the crystal, as calculated, would distort at 0 K. But the noise in the force constants is put at 1.55 eV/Å², far above the usual. With a Hubbard U that can mean that the slightest shifts rearrange the electrons, so that the forces aren't proportional to them. The size of that frequency then means little.", "With a Hubbard U, so large an imaginary mode, beside unusually noisy force constants, probably means that the electrons' calculated state is itself unstable, or nearly so, to an order of charges or orbitals that its cell or symmetry leaves out. It then doesn't show that the real crystal distorts. So none of its frequencies counts as a value.", "Its d or f orbitals are ordered, and how its modes split depends on which of their states the search found.", "The remaining notes are on the crystal's structure and ground state.", "The crystal's structure is within 0.1 Å of space group Imma.", "The crystal's relaxation began in space group Imma with 14 atoms in the primitive cell, and didn't keep that symmetry."]}, "run_times": {"this_property": ["Our DFT code, r²SCAN+U single point, 120 runs (spin-polarised): from 27 s (14 atoms, 384 k-points) to 9.5 min (28 atoms, 192 k-points) on 16 vCPUs (AMD EPYC), summing to 6.8 h.", "Our DFT code, PBEsol+U single point, 4 runs (14 atoms, spin-polarised): from 9 s (48 k-points, light settings) to 14 s (4×4×4 k-mesh) on 4 vCPUs, summing to 46 s.", "Our DFT code, PBEsol+U single point (14 atoms, 384 k-points, spin-polarised): 20 s on 16 vCPUs (AMD EPYC).", "Our DFT code, PBEsol+U search for the lowest filling of the orbitals, 2 runs (14 atoms, 16 k-points, spin-polarised, light settings): 5 to 41 s each on 4 vCPUs.", "Our DFT code, PBEsol+U relaxation, 2 runs (14 atoms, spin-polarised): 16 s (5×5×5 k-mesh, 7 steps) and 16 s (294 k-points, 2 steps) on 16 vCPUs (AMD EPYC).", "Our DFT code, PBEsol+U single point with band energies, 3 runs (14 atoms, 294 k-points, spin-polarised): from 12 s (bands at 11 k-points) to 17 s (bands at 242 k-points) on 16 vCPUs (AMD EPYC), summing to 44 s.", "Our DFT code, PBEsol+U DFPT permittivity and Born charges with their ground state (14 atoms, 294 k-points, further k-points of its own for the field's response, spin-polarised): 4.3 min on 16 vCPUs (AMD EPYC).", "phonopy, phonon spectrum and thermal properties from given force constants (14 atoms): 6 s on 4 vCPUs (AMD EPYC).", "phonopy, phonon density of states from given force constants (14 atoms): 3 s on 4 vCPUs (AMD EPYC).", "Together these used 111 vCPU-hours."]}}